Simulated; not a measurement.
{"fragment": "SiI2N(CH3)2", "formula": "SiC2H6NI2", "face": "Mo₅Si₃(110)", "about": "Part of a network of reactions for the thermal atomic layer deposition of Mo5Si3 on itself. The slab was cut from the crystal at rev-vdW-DF2's lattice (a = 9.661, c = 4.905 Å), and is 6.8 Å thick, with its lowest 39% of atoms held and Si outermost. In rev-vdW-DF2 it had the lowest surface energy of 18 endings of 3 low-index faces that aren't polar, each in its smallest cell, at chemical potentials midway between those of the film's equilibria with its two neighbouring solids. In rev-vdW-DF2's tests of this slab with Cl, CO and an adatom, a finer k-mesh than the energies' moved an energy of adsorption by up to 0.01 eV (0.7%), a wider cell (where the site was the same) by 0.010 eV (0.5%), and more held layers by 0.11 eV (5.8%), where the percentages are of those energies' mean size.", "method": "Plane-wave PAW DFT. rev-vdW-DF2 made the structures and vibrations, from starts that learned potentials proposed, and r²SCAN+rVV10, optB88-vdW and RPBE are single points on those structures. optB88-vdW is close kin to rev-vdW-DF2, so their agreement shows little, and RPBE has no dispersion, so it binds large fragments too weakly. A star marks what is adsorbed. Each fragment is alone in its cell on a clean face, where a film that grows is crowded and rough. Energies are electronic, with no zero-point energy unless they say so. The slab is Mo30Si24, with its lowest 21 atoms held, in a cell of 1.01 nm² by 25 Å, with a dipole correction. Its k-mesh is 2×2 shifted for structures and 3×3 for energies, which are extrapolated from a Gaussian smearing of 0.2 eV. Each energy had a search for lower electronic states. rev-vdW-DF2's also tested for a magnet, and the other methods have spin only where it found one. Free molecules and solids were relaxed in rev-vdW-DF2 too, in cells and meshes of their own, and each method has one cutoff for them and the slab. Atoms count as bonded within 1.22 times the sum of their covalent radii plus 0.1 Å, and hollows of different stacking aren't told apart. Wavenumbers are with the slab held still, so by the reduced mass the stretch of a bond to one of its atoms is too low, by up to about half where that atom is much the lighter.", "search": "The learned potential PET-MAD relaxed 112 starts, which were made by docking it at random sites. It then tried 96 changes to the lowest. Another learned potential relaxed 144 more starts. DFT relaxed 5 of the proposed structures.", "known_errors": ["Against 9 binding energies of H, O and small molecules on Ru, Rh and Ir, derived from measurements, the mean absolute error was 0.33 eV (29% of the mean size) in rev-vdW-DF2, 0.49 (43%) in r²SCAN+rVV10, 0.33 (29%) in optB88-vdW and 0.29 (25%) in RPBE. In rev-vdW-DF2, all of them were too strong. RPBE's error is mostly that of NH₃ and two alkanes, which it binds too weakly or not at all. In rev-vdW-DF2, 7 differences between them of over 0.2 eV (0.61 on average) were 25% off, and 100% had the right sign. So rev-vdW-DF2 missed our pass mark (0.2 eV and 25%, with differences under 50% off and 85% right in sign). Trends between faces are barely tested. No measured case had a halogen, a precursor or a large ligand, or was on Mo or a compound.", "A random 75 early fragments were searched again, about three times as hard and from another seed. In rev-vdW-DF2 that found a state over 0.1 eV lower (3% of a mean formation energy) in 6 of them, by at most 0.8 eV. The larger ones among them had had about 50 to 65 starts on PET-MAD, where later ones have 112."], "first_starts_that_became_something_else_on_PET-MAD": {"SiIN(CH3)2* + I*": 44, "SiN(CH3)2* + 2 I*": 9}, "formation_energy_eV": {"reaction": "2 CH4(g) + NH3(g) + SiH4(g) + 2 HI(g) → SiI2N(CH3)2* + 5.5 H2(g)", "rev-vdW-DF2": -1.66, "r²SCAN+rVV10": -1.46, "optB88-vdW": -1.76, "RPBE": 0.73, "range": "2.49 eV, 178% of their mean size (0.30 eV without RPBE)", "signs": "differ, but only by RPBE's"}, "in_rev-vdW-DF2": {"bonded": "N to 1 Mo; Si to 2 Mo", "bonds_to_the_slab_Å": {"N5–Mo(s)": [2.48], "Si10–Mo(s)": [2.45, 3.07]}, "own_bonds_Å": {"C1–N5": 1.49, "N5–C6": 1.48, "N5–Si10": 1.83, "Si10–I11": 2.61, "Si10–I12": 2.56}, "bader_charge_e": -0.3, "bader_charges_e": {"C1": 0.28, "N5": -1.35, "C6": 0.29, "Si10": 1.25, "I11": -0.43, "I12": -0.45}, "work_function_eV": {"clean": 4.92, "with_it": 4.72}, "d_band_centre_of_the_bonded_atoms_when_clean_eV": -0.32, "largest_move_of_a_slab_atom_Å": 0.31, "wavenumbers_cm-1": "13 37 39 59 66 100 116 166 202 232 243 304 315 358 366 406 442 590 889 994 1062 1090 1122 1196 1378 1402 1410 1421 1432 1441 2902 2914 2967 2978 3008 3041", "poses_and_their_eV_above_it_on_the_structures_mesh": [["N to 1 Mo; Si to 2 Mo", 0.0], ["N to 1 Si; Si to 1 Mo and 1 Si", 0.03]], "structure_Å": "C1 0.00 0.00 2.23; H2 -0.23 -0.17 3.29; H3 0.48 0.99 2.12; H4 -0.94 0.01 1.66; N5 0.93 -1.05 1.74; C6 2.11 -1.02 2.64; H7 2.87 -1.73 2.30; H8 1.81 -1.29 3.67; H9 2.53 -0.01 2.64; Si10 0.08 -2.65 1.47; I11 -1.94 -2.71 3.12; I12 1.55 -4.38 2.66; Mo(s) 1.35 -0.89 -0.70; Mo(s) -0.51 -2.94 -0.89"}, "doubts": ["Some of these results are doubtful; see the notes after them."], "notes_on_the_results": {"doubts": ["In DFT 2 of its 5 starts didn't stay whole, and the lowest of those became SiIN(CH3)2* + I*, so this minimum may be a high and short-lived one, whose energy is no guide to how strongly the face binds it."]}, "run_times": ["a search for a fragment's poses with the learned potential PET-MAD (66 atoms): 655 s on 16 vCPUs (Intel Xeon).", "relaxations with a learned potential, and not DFT (66 atoms): 27 s on one shared H100.", "rev-vdW-DF2 relaxation of a slab, 6 runs (54 to 66 atoms): 20 to 254 s each on 16 vCPUs (AMD EPYC, Intel Xeon).", "rev-vdW-DF2 single point on a slab, with a search for lower electronic states, 4 runs (54 to 66 atoms): 17 to 484 s each on 16 vCPUs (AMD EPYC, Intel Xeon).", "r²SCAN+rVV10 single point on a slab, with a search for lower electronic states, 2 runs (54 to 66 atoms): 51 to 108 s each on 16 vCPUs (AMD EPYC).", "optB88-vdW single point on a slab, with a search for lower electronic states, 2 runs (54 to 66 atoms): 41 to 69 s each on 16 vCPUs (AMD EPYC, Intel Xeon).", "RPBE single point on a slab, with a search for lower electronic states, 2 runs (54 to 66 atoms): 41 to 73 s each on 16 vCPUs (Intel Xeon).", "rev-vdW-DF2 force constants of an adsorbate by finite differences in the DFT code, 2 runs (66 atoms): 417 to 611 s each on 16 vCPUs (AMD EPYC, Intel Xeon)."]}